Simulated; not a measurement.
{"formula": "BaAg4In4", "space_group": "P4_2/nmc", "property": "Bader charges", "method": {"name": "r²SCAN, with Bader's analysis of the density", "program": "our DFT code", "known_error": "In our tests on over 100 crystals, our DFT code's and VASP's mean charges of an element differed by 0.01 e in the median, and by about 0.3 e at most, in perchlorates, where our DFT code's match a calculation with all the electrons."}, "notes": ["A Bader charge is not an oxidation state: in a salt it's usually smaller, and in an alloy it also counts how the atoms share the space.", "Our own script averages the atoms' charges, and gives any maximum of the density on a bond between two like atoms of a non-metal or metalloid to those atoms.", "Electrons between the atoms, as in an electride, count as an atom's unless the density has a maximum there."], "structure": {"origin_choice": 2, "cell": {"a": 6.796, "c": 9.572}, "sites": [["Ba", "2a", 0.75, 0.25, 0.75], ["Ag", "8g", 0.25, 0.0458, 0.5667], ["In", "8g", 0.25, 0.0177, 0.8605]], "relaxed_in": "r²SCAN", "starting_structure": "a calculated one from the Alexandria database"}, "values": {"mean_charges_e": {"Ba": 1.33, "Ag": -0.49, "In": 0.15}, "mean_basin_volumes_Å3": {"Ba": 29.6, "Ag": 23.9, "In": 23.9}}, "ground_state": {"method": "r²SCAN", "program": "our DFT code", "energy_above_hull_meV_per_atom": 60, "magnetic_order": "none"}, "run_times": {"this_property": ["Our DFT code, r²SCAN single point with Bader charges (18 atoms, 200 k-points): 12 s on 16 vCPUs (AMD EPYC)."]}}